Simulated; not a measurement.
{"formula": "BiNiNpO6", "space_group": "P-31c", "property": "Mössbauer parameters", "of": {"nucleus": "237Np"}, "method": {"name": "r²SCAN", "program": "dft", "known_error": "In our tests its isomer shifts missed 6 measured ones by 6 mm/s on average, of a range of 92."}, "notes": ["The parameters are for atoms at rest. They are calculated with harder PAW data than usual. Velocities are for the γ ray of 59.54 keV. They are calculated without the U, on the structure and in the magnetic order that r²SCAN+U gave. The coupling is eQVzz, for the ground level's tabulated quadrupole moment Q of +3886 mb (Stone, IAEA, INDC(NDS)-0833, 2021).", "The isomer shift is against NpAl₂, from the density at the nucleus by a straight line that is fitted to the measured shifts of 6 sites. So few sites, of which only one is in a metal, make the known error itself unsure. The one of Np(VI) was missed by 16 mm/s when it was left out of the fit. We haven't compared this nucleus's calculated couplings with measured ones.", "Spin–orbit coupling is left out, which can move the gradients at and beside Bi and Np. In our tests it moved some heavy elements' by next to nothing, and Bi's in Bi₂Se₃ by over half.", "The gradients are those of the magnetic state, whose order, uneven filling of the orbitals or slight distortion can give a site a gradient or an asymmetry that the structure's symmetry forbids.", "The remaining notes are on the crystal's structure and ground state.", "The ground state's two gaps alone don't show whether spin–orbit coupling has inverted the bands.", "In our tests on oxides of divalent Mn or Ni, the gap in r²SCAN with a U was mostly too narrow, by up to 1.8 eV.", "With spin–orbit coupling a gap in r²SCAN+U is usually too narrow, unless the bands are inverted, so it needn't be nearer the real one than the gap without.", "r²SCAN+U can choose the wrong magnetic order, or give one to a crystal that really has none."], "caution": "The crystal's structure or ground state is in some doubt; see the notes after the results.", "structure": {"cell": {"a": 5.301, "c": 10.117}, "sites": [["Bi", "2b", 0, 0, 0], ["Ni", "2c", "1/3", "2/3", 0.25], ["Np", "2d", "2/3", "1/3", 0.25], ["O", "12i", 0.0072, 0.3599, 0.6394]], "relaxed_in": "r²SCAN+U (U = 2.4 eV on Ni and 1 eV on Np)", "starting_structure": "a calculated one from the Alexandria database"}, "values": {"sites": {"Np": {"isomer_shift_mm_per_s": -80, "quadrupole_coupling_mm_per_s": null}}}, "ground_state": {"method": "r²SCAN+U", "program": "dft", "energy_above_hull_meV_per_atom": 86, "magnetic_order": "antiferromagnetic", "kind_of_order_is_decided_in_this_method": false}, "notes_on_the_results": {"notes": ["At Np the calculation gives a quadrupole coupling eQVzz of +8.38 mm/s, from Vzz = +4.28 along c and η = 0, with Vzz in 10²¹ V/m².", "No quadrupole coupling is given as a value, since the f shell may be partly filled, and this calculation can't be relied on for which of its orbitals are filled.", "No hyperfine field is given, since at Np it usually comes mostly from the 5f electrons' orbital moment, which needs spin–orbit coupling.", "The remaining notes are on the crystal's structure and ground state.", "The magnetic order is undecided, since the lowest states are too close to rank with confidence.", "The gap depends on the order: in r²SCAN+U and on the same k-points, another state, with a net moment of 2.0 μB per formula unit, has a gap that is 0.18 eV narrower."]}, "run_times": {"this_property": ["r²SCAN single point (18 atoms, 48 k-points, spin-polarised): 39 s on 4 vCPUs (Intel Xeon).", "r²SCAN single point (18 atoms, 196 k-points, spin-polarised): 27 s on 16 vCPUs (Intel Xeon).", "r²SCAN single point with electric field gradients (18 atoms, 196 k-points, spin-polarised, 800 eV cutoff): 2.0 min on 16 vCPUs (Intel Xeon).", "Together these used 42 vCPU-minutes."]}}